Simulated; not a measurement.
{"formula": "Sr3Zn2Sn4", "space_group": "C2/m", "property": "Mössbauer parameters", "of": {"nucleus": "119Sn"}, "method": {"name": "r²SCAN", "program": "dft", "known_error": "In our tests its isomer shifts missed 27 measured ones by 0.12 mm/s on average, and its splittings were typically a quarter off, and too large for tin(II)."}, "notes": ["The parameters are for atoms at rest. Velocities are for the γ ray of 23.87 keV. The splitting has the sign of eQVzz, for the excited level's tabulated quadrupole moment Q of −132 mb (Stone, IAEA, INDC(NDS)-0833, 2021). A site's number counts its element's sites in the structure's order.", "The isomer shift is against CaSnO₃ or SnO₂, from the density at the nucleus by a straight line that is fitted to the measured shifts of 27 sites. How well it ranks similar crystals hasn't been tested.", "Spin–orbit coupling is left out, which can move the gradients at and beside Sn. In our tests it moved some heavy elements' by next to nothing, and Bi's in Bi₂Se₃ by over half."], "structure": {"cell": {"a": 12.561, "b": 4.633, "c": 9.287, "beta": 99.04}, "sites": [["Sr", "2a", 0, 0, 0], ["Sr", "4i", 0.341, 0, 0.3297], ["Zn", "4i", 0.3749, 0, 0.7016], ["Sn", "4i", 0.0626, 0, 0.3821], ["Sn", "4i", 0.3001, 0, 0.9491]], "relaxed_in": "r²SCAN", "starting_structure": "a calculated one from the Alexandria database"}, "values": {"sites": {"Sn1": {"isomer_shift_mm_per_s": 1.8, "quadrupole_splitting_mm_per_s": -1.23, "Vzz_1e21_V_per_m2": 14.6, "asymmetry": 0.34, "Vzz_axis": "towards a neighbouring Sn"}, "Sn2": {"isomer_shift_mm_per_s": 1.94, "quadrupole_splitting_mm_per_s": 1.36, "Vzz_1e21_V_per_m2": -14.9, "asymmetry": 0.79, "Vzz_axis": "at 65° to its shortest bond (to Zn)"}}, "mean_isomer_shift_mm_per_s": 1.87}, "ground_state": {"method": "r²SCAN", "program": "dft", "energy_above_hull_meV_per_atom": 17, "magnetic_order": "none"}, "notes_on_the_results": {"notes": ["By Löwdin's projections, Sn1's valence shell holds 1.41 s and 3.42 p electrons, of which the p orbital along the axis of Vzz holds 0.93 electrons, and the two across it 1.25 each on average; Sn2's valence shell holds 1.37 s and 3.09 p electrons, of which the p orbital along the axis of Vzz holds 1.22 electrons, and the two across it 0.94 each on average. These counts move charge from anions to cations, so they compare only between sites with like neighbours, and to about 0.03 electron. In our tests such counts followed large changes of a gradient, but not always those of about 10%. In a few test crystals an s electron was worth about +3.6 mm/s of shift, and a p electron −0.4."]}, "run_times": {"this_property": ["r²SCAN single point with electric field gradients, 2 runs (9 atoms): 28 s (1,620 k-points) and 29 s (750 k-points) on 16 vCPUs (Intel Xeon).", "r²SCAN single point (9 atoms, 384 k-points): 20 s on 16 vCPUs (Intel Xeon).", "Together these used 21 vCPU-minutes."]}}